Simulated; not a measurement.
{"series": "Ions by the loss of X from MoF2X (X doubly bound), in the gas", "what_changes": "the ligand X", "about": "These values are gathered from the members' own records, and the series may have further members that aren't given here. A pair of members is compared in the methods that have both. The methods disagree on it if two put it in opposite orders, each by more than any stated margin, and it's otherwise too close to tell if one is within that margin. Signs are counted likewise. A percentage is null where the mean size is within the margin. Agreement between methods doesn't show that they're right.", "quantities": [{"quantity": "the threshold at 0 K of dissociative attachment, with the electron on what is lost, in eV", "methods_and_checks": ["A threshold is the least energy that an electron has to bring for the parts at rest, with no barrier or resonance calculated, and a negative one means that the step gives out energy. Single points in PySCF, in a triple-zeta basis with diffuse functions (quadruple zeta for CCSD(T)), on ωB97X-D3(BJ) structures, with a shared spin–orbit shift and, unless the value is vertical, zero-point energy. A member may never have been made. Each ion has the lowest form that any start reached. Other isomers weren't searched for, and may lie lower. Thresholds of attachment aren't checked against measurements."], "members": [{"member": "e⁻ + MoOF2 → MoF2 + O⁻ (X = O)", "ωB97M-V": 5.17, "PBE0-D3(BJ)": 5.19, "r²SCAN-D4": 5.39, "B2GP-PLYP-D3(BJ)": 5.56, "CCSD(T)": 5.48}, {"member": "e⁻ + MoSF2 → MoF2 + S⁻ (X = S)", "note": "In the reference determinant of B2GP-PLYP-D3(BJ), MoSF2 is a mixture of spins (⟨S²⟩ is 2.25, against 2.00 for a pure triplet), which makes B2GP-PLYP-D3(BJ) less sure.", "ωB97M-V": 2.38, "PBE0-D3(BJ)": 2.51, "r²SCAN-D4": 2.72, "B2GP-PLYP-D3(BJ)": 2.68, "CCSD(T)": 2.67}, {"member": "e⁻ + Mo(NtBu)F2 → MoF2 + NtBu⁻ (X = NtBu, tert-butylimido)", "ωB97M-V": 4.5, "PBE0-D3(BJ)": 4.57, "r²SCAN-D4": 4.56, "B2GP-PLYP-D3(BJ)": 4.93}], "agreement": {"margin": 0.05, "all methods": {"on_each_member's_sign": {"agree": 3, "disagree": 0}, "on_each_pair's_order": {"agree": 3, "disagree": 0}}, "PBE0-D3(BJ) against ωB97M-V": {"on_each_member's_sign": {"agree": 3, "disagree": 0}, "on_each_pair's_order": {"agree": 3, "disagree": 0}, "mean_difference": 0.0733, "mean_absolute_difference_as_percent_of_the_mean_size": 1.8, "mean_absolute_difference_in_changes_between_members_as_percent_of_their_mean_size": 3.9}, "r²SCAN-D4 against ωB97M-V": {"on_each_member's_sign": {"agree": 3, "disagree": 0}, "on_each_pair's_order": {"agree": 3, "disagree": 0}, "mean_difference": 0.207, "mean_absolute_difference_as_percent_of_the_mean_size": 5.1, "mean_absolute_difference_in_changes_between_members_as_percent_of_their_mean_size": 10.0}, "B2GP-PLYP-D3(BJ) against ωB97M-V": {"on_each_member's_sign": {"agree": 3, "disagree": 0}, "on_each_pair's_order": {"agree": 3, "disagree": 0}, "mean_difference": 0.373, "mean_absolute_difference_as_percent_of_the_mean_size": 9.3, "mean_absolute_difference_in_changes_between_members_as_percent_of_their_mean_size": 4.7}, "CCSD(T) against ωB97M-V": {"on_each_member's_sign": {"agree": 2, "disagree": 0}, "on_each_pair's_order": {"agree": 1, "disagree": 0}, "mean_difference": 0.3, "mean_absolute_difference_as_percent_of_the_mean_size": 7.9, "mean_absolute_difference_in_changes_between_members_as_percent_of_their_mean_size": 0.7}}}, {"quantity": "the threshold at 0 K of dissociative ionisation, in eV", "methods_and_checks": ["A threshold is the least energy that an electron has to bring for the parts at rest, with no barrier or resonance calculated, and a negative one means that the step gives out energy. Single points in PySCF, in a triple-zeta basis with diffuse functions (quadruple zeta for CCSD(T)), on ωB97X-D3(BJ) structures, with a shared spin–orbit shift and, unless the value is vertical, zero-point energy. A member may never have been made. Each ion has the lowest form that any start reached. Other isomers weren't searched for, and may lie lower. The check that follows covers only the members that are marked as within it. On 16 measured thresholds of dissociative ionisation (of halomethanes, three hydrides and three carbonyls), ωB97M-V is off by a mean of 0.25 eV (2.1%), which passes the limit of 3% that was set beforehand, as do its trends."], "members": [{"member": "e⁻ + MoOF2 → MoF2⁺ + O + 2 e⁻ (X = O)", "note": "ωB97M-V is 0.40 eV from CCSD(T) for this value, so the main value is unsure. CCSD(T) is unsure, since its triples move it by 0.62 eV for this value.", "ωB97M-V": 15.31, "PBE0-D3(BJ)": 15.34, "r²SCAN-D4": 15.77, "B2GP-PLYP-D3(BJ)": 15.69, "CCSD(T)": 15.71}, {"member": "e⁻ + MoSF2 → MoF2⁺ + S + 2 e⁻ (X = S)", "note": "ωB97M-V is 0.37 eV from CCSD(T) for this value, so the main value is unsure. In the reference determinant of B2GP-PLYP-D3(BJ), MoSF2 is a mixture of spins (⟨S²⟩ is 2.25, against 2.00 for a pure triplet), which makes B2GP-PLYP-D3(BJ) less sure.", "ωB97M-V": 13.18, "PBE0-D3(BJ)": 13.36, "r²SCAN-D4": 13.74, "B2GP-PLYP-D3(BJ)": 13.43, "CCSD(T)": 13.54}, {"member": "e⁻ + Mo(NtBu)F2 → MoF2⁺ + NtBu + 2 e⁻ (X = NtBu, tert-butylimido)", "ωB97M-V": 13.45, "PBE0-D3(BJ)": 13.55, "r²SCAN-D4": 13.73, "B2GP-PLYP-D3(BJ)": 13.92}], "agreement": {"margin": 0.05, "all methods": {"on_each_member's_sign": {"agree": 3, "disagree": 0}, "on_each_pair's_order": {"agree": 2, "disagree": 0, "too_close_to_tell": 1}}, "PBE0-D3(BJ) against ωB97M-V": {"on_each_member's_sign": {"agree": 3, "disagree": 0}, "on_each_pair's_order": {"agree": 3, "disagree": 0}, "mean_difference": 0.103, "mean_absolute_difference_as_percent_of_the_mean_size": 0.7, "mean_absolute_difference_in_changes_between_members_as_percent_of_their_mean_size": 7.0}, "r²SCAN-D4 against ωB97M-V": {"on_each_member's_sign": {"agree": 3, "disagree": 0}, "on_each_pair's_order": {"agree": 2, "disagree": 0, "too_close_to_tell": 1}, "mean_difference": 0.433, "mean_absolute_difference_as_percent_of_the_mean_size": 3.1, "mean_absolute_difference_in_changes_between_members_as_percent_of_their_mean_size": 13.1}, "B2GP-PLYP-D3(BJ) against ωB97M-V": {"on_each_member's_sign": {"agree": 3, "disagree": 0}, "on_each_pair's_order": {"agree": 3, "disagree": 0}, "mean_difference": 0.367, "mean_absolute_difference_as_percent_of_the_mean_size": 2.6, "mean_absolute_difference_in_changes_between_members_as_percent_of_their_mean_size": 10.3}, "CCSD(T) against ωB97M-V": {"on_each_member's_sign": {"agree": 2, "disagree": 0}, "on_each_pair's_order": {"agree": 1, "disagree": 0}, "mean_difference": 0.38, "mean_absolute_difference_as_percent_of_the_mean_size": 2.7, "mean_absolute_difference_in_changes_between_members_as_percent_of_their_mean_size": 1.9}}}, {"quantity": "the threshold at 0 K of dissociative attachment, with the electron on what remains, in eV", "methods_and_checks": ["A threshold is the least energy that an electron has to bring for the parts at rest, with no barrier or resonance calculated, and a negative one means that the step gives out energy. Single points in PySCF, in a triple-zeta basis with diffuse functions (quadruple zeta for CCSD(T)), on ωB97X-D3(BJ) structures, with a shared spin–orbit shift and, unless the value is vertical, zero-point energy. A member may never have been made. Each ion has the lowest form that any start reached. Other isomers weren't searched for, and may lie lower. Thresholds of attachment aren't checked against measurements."], "members": [{"member": "e⁻ + MoOF2 → MoF2⁻ + O (X = O)", "note": "CCSD(T) is unsure, since its triples move it by 0.76 eV for this value. The quartet of MoF2⁻ lies too close to its sextet to be sure of its spin.", "ωB97M-V": 5.36, "PBE0-D3(BJ)": 5.17, "r²SCAN-D4": 5.54, "B2GP-PLYP-D3(BJ)": 5.58, "CCSD(T)": 5.44}, {"member": "e⁻ + MoSF2 → MoF2⁻ + S (X = S)", "note": "CCSD(T) is unsure, since its triples move it by 0.72 eV for this value. In the reference determinant of B2GP-PLYP-D3(BJ), MoSF2 is a mixture of spins (⟨S²⟩ is 2.25, against 2.00 for a pure triplet), which makes B2GP-PLYP-D3(BJ) less sure. Its own record has more doubts.", "ωB97M-V": 3.22, "PBE0-D3(BJ)": 3.19, "r²SCAN-D4": 3.51, "B2GP-PLYP-D3(BJ)": 3.32, "CCSD(T)": 3.27}, {"member": "e⁻ + Mo(NtBu)F2 → MoF2⁻ + NtBu (X = NtBu, tert-butylimido)", "note": "The quartet of MoF2⁻ lies too close to its sextet to be sure of its spin.", "ωB97M-V": 3.49, "PBE0-D3(BJ)": 3.38, "r²SCAN-D4": 3.51, "B2GP-PLYP-D3(BJ)": 3.81}], "agreement": {"margin": 0.05, "all methods": {"on_each_member's_sign": {"agree": 3, "disagree": 0}, "on_each_pair's_order": {"agree": 2, "disagree": 0, "too_close_to_tell": 1}}, "PBE0-D3(BJ) against ωB97M-V": {"on_each_member's_sign": {"agree": 3, "disagree": 0}, "on_each_pair's_order": {"agree": 3, "disagree": 0}, "mean_difference": -0.11, "mean_absolute_difference_as_percent_of_the_mean_size": 2.7, "mean_absolute_difference_in_changes_between_members_as_percent_of_their_mean_size": 7.5}, "r²SCAN-D4 against ωB97M-V": {"on_each_member's_sign": {"agree": 3, "disagree": 0}, "on_each_pair's_order": {"agree": 2, "disagree": 0, "too_close_to_tell": 1}, "mean_difference": 0.163, "mean_absolute_difference_as_percent_of_the_mean_size": 4.1, "mean_absolute_difference_in_changes_between_members_as_percent_of_their_mean_size": 12.6}, "B2GP-PLYP-D3(BJ) against ωB97M-V": {"on_each_member's_sign": {"agree": 3, "disagree": 0}, "on_each_pair's_order": {"agree": 3, "disagree": 0}, "mean_difference": 0.213, "mean_absolute_difference_as_percent_of_the_mean_size": 5.3, "mean_absolute_difference_in_changes_between_members_as_percent_of_their_mean_size": 10.3}, "CCSD(T) against ωB97M-V": {"on_each_member's_sign": {"agree": 2, "disagree": 0}, "on_each_pair's_order": {"agree": 1, "disagree": 0}, "mean_difference": 0.065, "mean_absolute_difference_as_percent_of_the_mean_size": 1.5, "mean_absolute_difference_in_changes_between_members_as_percent_of_their_mean_size": 1.4}}}]}